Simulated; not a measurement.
{"formula": "Y6GeAs2Te3", "space_group": "C2/m", "property": "optical response and colour of a metal", "method": {"name": "r²SCAN+rVV10", "program": "dft", "known_error": "In our tests on 21 metals, its reflectance near 633 nm missed the measured one by 4 percentage points in the median, but by 19 to 28 in copper, TiN and AuAl₂, and in an earlier test by 38 in VN."}, "notes": ["The spectrum is that of independent particles, without local fields or spin–orbit coupling. The free electrons' damping isn't calculated, but taken as 0.1 eV. The transitions between bands are smeared by 0.1 eV, and their lifetimes, which would smooth peaks and dips, are left out.", "A reflectance is a flat surface's at normal incidence, and the colour is that of its mirror reflection in daylight. They and ε are means over polarisations. The film is free-standing and has that mean ε, and the sunlight is AM1.5G. The sphere is far smaller than the wavelength, and a value for a range is a mean over photon energy.", "The lowest plasmon is taken as the first energy at which ε₁ rises through zero with an ε₂ under 2, or under 5 if that zero is sharp. The strongest peak of energy loss can lie far higher."], "structure": {"cell": {"a": 7.278, "b": 12.604, "c": 7.436, "beta": 109.03}, "sites": [["Y", "4i", 0.2575, 0, 0.7803], ["Y", "8j", 0.2382, 0.1654, 0.2193], ["Ge", "2a", 0, 0, 0], ["As", "4g", 0, 0.3335, 0], ["Te", "2d", 0, 0.5, 0.5], ["Te", "4h", 0, 0.1676, 0.5]], "relaxed_in": "r²SCAN+rVV10", "starting_structure": "a calculated one from the Alexandria database"}, "values": {"unscreened_plasma_energy_of_free_electrons_eV": 3.75, "least_unscreened_plasma_energy_over_polarisations_eV": 3.18, "polarisation_of_plasmon_and_onset": "in the direction in which the crystal conducts best", "lowest_plasmon_eV": 1.18, "interband_onset_eV": null, "width_of_clear_window_above_plasmon_eV": 0.24, "reflectance_percent": {"450 nm": 33, "550 nm": 31, "633 nm": 32, "650 nm": 33}, "permittivity_at_633_nm": {"ε1": 7.7, "ε2": 7.8}, "interband_ε2": {"0.5 eV": 0.53, "0.75 eV": 0.32, "1 eV": 0.43, "1.25 eV": 2.1, "1.5 eV": 2.5, "2 eV": 7.6, "3 eV": 8.5, "5 eV": 10}, "colour_CIELAB": {"L*": 63, "a*": 3, "b*": -2, "C*": 3}, "sunlight_absorbed_by_an_opaque_piece_percent": 63, "daylight_through_a_10_nm_film_percent": 48, "width_of_hyperbolic_range_eV": 0.18, "absorption_of_a_small_sphere_in_water_um2_per_um3": {"400 to 700 nm": 12, "700 to 1350 nm": 10}, "mean_interband_ε2_from_800_to_2500_nm": 1.1}, "ground_state": {"method": "r²SCAN+rVV10", "program": "dft", "energy_above_hull_meV_per_atom": 0, "magnetic_order": "none"}, "notes_on_the_results": {"notes": ["The free electrons' plasma energy is 3.75 eV (4.0 along a, 4.0 along b and 3.2 perpendicular to the ab plane). The plasmon is given for light polarised in the direction in which the crystal conducts best. With the transitions between bands, the lowest plasmon lies at 1.18 eV, where that polarisation's ε₁ rises through zero and ε₂, with the free electrons' part, is 1.7.", "Up to 8 eV, the mean ε₂ of the transitions between bands has a local peak of 11 at 4.7 eV. For light polarised in the direction in which the crystal conducts best, the ε₂ of the transitions between bands is already over 1 at 0.3 eV, the lowest energy that is looked at, so no onset is given. But it falls under 1 higher up. Counting only energies below 5 eV, it stays there longest from 0.40 eV, and that stretch ends at 1.43 eV. It stays under 1 from the plasmon up to 1.43 eV, which is a clear window of 0.24 eV.", "Between 0.5 and 5 eV, a small sphere of it in water absorbs with its most prominent peak at 1.06 eV, where its cross-section for each volume is 41 μm² per μm³ and ε is −3.5 + 1.8i for the polarisation that absorbs most. The sphere's plasmon needs ε₁ near −3.5 and a small ε₂.", "From 0.94 eV to 1.12 eV the crystal is hyperbolic: ε₁ is negative for one polarisation and positive for another, and in both larger in size than ε₂. The loss matters least at 1.00 eV, where ε is −5.5 + 2.1i along b and 3.4 + 1.3i perpendicular to the ab plane. Its lower end is set by the positive ε₁, and just beyond it ε is 1.2 + 1.5i perpendicular to the ab plane. Its upper end is set by the negative ε₁, and just beyond it ε is −1.4 + 1.7i along b."]}, "run_times": {"this_property": ["r²SCAN+rVV10 single point with independent-particle optics (12 atoms, 192 k-points, 200 bands, k·p interpolation between the k-points): 85 s on 16 vCPUs (AMD EPYC)."]}}